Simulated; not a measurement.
{"material": "amorphous Sb₅₄Ge₁₅Se₃₁", "nominal_atomic_percent": {"Ge": 15.0, "Sb": 54.0, "Se": 31.0}, "how_its_cells_were_made": "A learned potential (a NEP) cooled 6 melts of about 100 atoms (starting temperature 1200 K) at 0.7 K/ps, under 0.3 GPa, and another, PET-MAD, annealed them. VASP, in r²SCAN+rVV10 without spin, then relaxed each glass's atoms and volume at 0 K. The melts were cooled under a load, which was chosen to bring six trial glasses near their measured densities. So fast a quench leaves more disorder than a real glass has, and the composition may really crystallise or unmix.", "cells": 6, "density": {"method": "The volume that VASP's r²SCAN+rVV10 gave after the learned potential's quench.", "known_error": "It was about 4% under the measured density in 32 chalcogenide glasses and films.", "g_per_cm3": 5.59}, "thermal_conductivity": {"method": "Calculated by the harmonic theory of Allen and Feldman, in r²SCAN+rVV10 without spin, by our plane-wave PAW DFT code. That relaxed each cell's atoms again at its volume, to 0.003 eV/Å, and found its force constants by perturbation theory, at 300 eV and Γ. They were interpolated to 4×4×4 wavevectors. The long-ranged forces of the Born charges are left out in every cell, where the filled and empty levels at that k-point, which may be a defect's, lie within 0.5 eV, and the levels there are smeared by 0.05 eV. A mode's diffusivity sums its couplings to the others by the heat flux, and we gave that sum's delta function a Gaussian's standard deviation of 0.34 to 0.35 meV, which is four spacings of the lower half of the modes. The modes have Bose–Einstein statistics, and the structure is frozen at every temperature. Anharmonicity, the long free paths of sound waves, any electrons' heat and a film's interfaces are left out.", "known_error": "It usually reads low, and it failed its check on changes. For about 35 chalcogenide glasses and films at room temperature, it gave a median of about 0.75 of the measured value, and 0.6 to 1.15 for eight in ten. Most bulk selenides read about 0.7, as did Ge₂Sb₂Te₅, the best-measured film, while one laboratory's films and two Te-rich glasses mostly read high. It followed the changes among bulk Ge–Ga–Se glasses, but among like tellurides it did worse than assuming none. Other temperatures are unchecked, and many such glasses soften or crystallise below 600 K.", "numerical_tests": "In tests on about ten chalcogenide cells, another k-point moved the value at 300 K by up to 4%, and the recommended 500 eV by about 1% at most. Leaving out the Born charges' forces lowered it by 2 to 6%. VASP's force constants, with our own sum, gave 7% more in one cell. Twice the atoms moved GeSe₂'s by −1 ± 3%.", "at_300_k_w_per_m_k": 0.161, "its_standard_error_over_the_cells": 0.003, "by_cell_at_300_k_w_per_m_k": {"1": 0.149, "2": 0.162, "3": 0.166, "4": 0.172, "5": 0.166, "6": 0.154}, "thermal_diffusivity_at_300_k_mm2_per_s": 0.121, "by_temperature_w_per_m_k": {"100 K": 0.15, "150 K": 0.157, "200 K": 0.159, "250 K": 0.161, "300 K": 0.161, "400 K": 0.162, "500 K": 0.162, "600 K": 0.163}}, "minimum_thermal_conductivity": {"method": "Cahill and Pohl's formula, for comparison, with the speeds of sound from Voigt's averages of VASP's r²SCAN+rVV10 elastic constants. For those a learned potential proposed how the ions follow a strain.", "known_error": "It reads high. For about 35 chalcogenides, the value at 300 K was a median 1.3 times the measured one, and 1.1 to 2.1 for eight in ten. Such cells' Young's moduli average about 14% under the measured ones, so the speeds are probably a little low.", "longitudinal_and_transverse_speeds_km_per_s": [2.61, 1.45], "at_300_k_w_per_m_k": 0.31, "at_high_temperature_w_per_m_k": 0.32}, "thermodynamics": {"method": "Our harmonic sums over the same r²SCAN+rVV10 modes of our DFT code, at constant volume.", "known_error": "They weren't checked against measurements. They leave out anharmonicity, expansion, the glass transition and the configurational entropy.", "heat_capacity_j_per_g_k": {"100 K": 0.19, "150 K": 0.217, "200 K": 0.229, "250 K": 0.235, "300 K": 0.238, "400 K": 0.242, "500 K": 0.244, "600 K": 0.244}, "vibrational_entropy_at_300_k_j_per_k_and_mole_of_atoms": 44.6, "zero_point_energy_mev_per_atom": 21.9}, "vibrations": {"method": "Our sums over the same harmonic r²SCAN+rVV10 modes and Allen–Feldman diffusivities of our DFT code, with the cells pooled. A participation ratio is 1 where all atoms share a mode's energy equally.", "known_error": "They weren't checked against measurements. In four cells of various glasses, VASP's wavenumbers agreed within about 5 cm⁻¹ (root mean square). So small a cell describes the lowest band poorly, and overstates a localised mode's participation ratio.", "columns": ["per cent of the modes", "their mean diffusivity in mm²/s", "per cent of the conductivity at 300 K", "their mean participation ratio at Γ"], "by_wavenumber_per_cm": {"0 to 20": [1.9, 0.58, 9.6, 0.35], "20 to 40": [9.0, 0.314, 24.2, 0.49], "40 to 60": [13.6, 0.228, 26.3, 0.51], "60 to 80": [13.5, 0.165, 18.9, 0.48], "80 to 100": [10.3, 0.104, 9.0, 0.38], "100 to 120": [6.1, 0.054, 2.8, 0.24], "120 to 140": [7.2, 0.044, 2.6, 0.19], "140 to 160": [11.3, 0.039, 3.6, 0.21], "160 to 180": [7.4, 0.022, 1.4, 0.13], "180 to 200": [5.6, 0.019, 0.8, 0.1], "200 to 220": [5.1, 0.013, 0.5, 0.06], "220 to 240": [3.0, 0.006, 0.1, 0.05], "240 to 260": [2.8, 0.006, 0.1, 0.05], "260 to 280": [2.4, 0.005, 0.1, 0.04], "280 to 300": [0.7, 0.002, 0.0, 0.03]}}, "run_times": ["r²SCAN+rVV10 relaxation, perturbation theory and Allen–Feldman sums in our DFT code, 6 runs (100 atoms): 811 to 1,113 s each on 16 vCPUs (AMD EPYC)."]}